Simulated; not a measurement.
{"formula": "CoCrO4H2", "space_group": "P-3m1", "property": "electric field gradients and quadrupole couplings", "method": {"name": "r²SCAN+U (U = 2.3 eV on Co and 1 eV on Cr)", "program": "dft", "known_error": "In our tests on 74 crystals, none a known magnet or with a U, 83 quadrupole couplings lay typically 10% from the measured ones, but small ones can be far off, and in four salts with nearly degenerate d orbitals Fe's Mössbauer splittings were mostly 1.6 to 3 times too large."}, "notes": ["The gradients are for atoms at rest. Vzz is the tensor's principal value of largest size. A coupling is the size of eQVzz/h, for the isotope's tabulated quadrupole moment Q (Stone, IAEA, INDC(NDS)-0833, 2021). A site's number counts its element's sites in the structure's order.", "The gradients are those of the magnetic state, whose order, uneven filling of the orbitals or slight distortion can give a site a gradient or an asymmetry that the structure's symmetry forbids. Where it makes a site's atoms differ, the largest is given. An NQR line leaves out the hyperfine field of that order, which would split it.", "Our tests had no ²H. Where water or a CH₃, NH₃ or NH₄ group turns, a measured coupling is an average, and can be far smaller.", "The remaining notes are on the crystal's structure and ground state.", "In our tests on oxides, the gap in r²SCAN with a U missed measured ones by 0.5 eV on average, and was about as often too wide as too narrow.", "r²SCAN+U can choose the wrong magnetic order, or give one to a crystal that really has none."], "caution": "The crystal's structure or ground state is in some doubt; see the notes after the results.", "values": {"sites": {"Co": {"Vzz_1e21_V_per_m2": -0.94, "asymmetry": 0.22, "Vzz_axis": "along c", "isotope": "59Co", "quadrupole_coupling_size_MHz": 9.53, "highest_NQR_line_MHz": 2.03}, "Cr": {"Vzz_1e21_V_per_m2": 0.76, "asymmetry": 0.47, "isotope": "53Cr", "quadrupole_coupling_size_MHz": 2.75, "highest_NQR_line_MHz": 1.43}, "O1": {"Vzz_1e21_V_per_m2": 0.5, "asymmetry": 0.2, "isotope": "17O", "quadrupole_coupling_size_MHz": 0.307, "highest_NQR_line_MHz": 0.091}, "O2": {"Vzz_1e21_V_per_m2": 2.93, "asymmetry": 0.05, "isotope": "17O", "quadrupole_coupling_size_MHz": 1.81, "highest_NQR_line_MHz": 0.543}, "H": {"Vzz_1e21_V_per_m2": 0.44, "asymmetry": 0.01, "isotope": "2H", "quadrupole_coupling_size_MHz": 0.03, "highest_NQR_line_MHz": 0.023}}}, "structure": {"cell": {"a": 2.911, "c": 8.741}, "sites": [["Co", "1a", 0, 0, 0], ["Cr", "1b", 0, 0, 0.5], ["O", "2d", "1/3", "2/3", 0.1071], ["O", "2d", "1/3", "2/3", 0.3815], ["H", "2d", "1/3", "2/3", 0.2431]], "relaxed_in": "r²SCAN+U (U = 2.3 eV on Co and 1 eV on Cr)", "starting_structure": "a calculated one from the Open Quantum Materials Database"}, "ground_state": {"method": "r²SCAN+U", "program": "dft", "energy_above_hull_meV_per_atom": 24, "magnetic_order": "antiferromagnetic"}, "notes_on_the_results": {"notes": ["By Löwdin's projections, Co's d orbitals hold 7.26 electrons, and dxy + dx²−y² − (dxz + dyz)/2 − dz² is −0.17, with z along the axis of Vzz. These counts move charge from anions to cations, so they compare only between sites with like neighbours, and to about 0.03 electron. A positive imbalance makes Vzz more positive, but uneven p orbitals, which aren't counted, often outweigh it.", "The remaining notes are on the crystal's structure and ground state.", "A non-collinear magnetic order, of which none was calculated, is likely to be lower.", "In its magnetic order, a distortion strains the crystal by up to 0.2% and shifts atoms by up to 0.02 Å, which is averaged out in the structure that is given."]}, "run_times": {"this_property": ["r²SCAN+U single point with electric field gradients (32 atoms, 240 k-points, spin-polarised): 75 s on 16 vCPUs (Intel Xeon).", "r²SCAN+U single point (32 atoms, 240 k-points, spin-polarised): 2.3 min on 16 vCPUs (Intel Xeon).", "Together these used 57 vCPU-minutes."]}}